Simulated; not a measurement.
{"formula": "YF3", "space_group": "P-3c1", "property": "point defect", "of": {"defect": "Hf on Y's site"}, "method": {"name": "HSE06 supercell at one k-point, with the atoms held where r²SCAN left them after a search in PBEsol, and corrected for its size", "program": "VASP 6.6.1, with our DFT code for the band gap and the permittivities, and pydefect 0.10.1 for the correction", "known_error": "Twenty donors' levels were 0.13 eV from measured ones on average, but the eight deeper than 0.1 eV were 0.3 off and the worst 1.2."}, "notes": ["Charges from +1 to −3 were calculated, in a supercell of 72 atoms whose images lie 9.7 Å apart. There, at one mean-value k-point, away from Γ, VASP relaxed 23 defect structures with PBEsol, and then, with r²SCAN, the best at each charge that the defect held. A relaxation stops, often at its first step in the second functional, once it is predicted to gain under 4 meV more in the first or 8 meV in the second, and that gain is counted. One that runs out of steps may have up to 50 meV left. The size correction (after Kumagai and Oba) uses a static permittivity of 12.5 to 14.4 by axis.", "VASP then ran HSE06 on five of the defect's structures and on the perfect cell, with the atoms held. Those are the states that were stable in r²SCAN or might become so, with any other spin that lay lowest in PBEsol but that neither of the two could hold, and the hybrid hasn't tested any other charge. The valence-band top is the perfect cell's highest level, moved by r²SCAN's step from its k-point to the true top, and the gap of 10.0 eV is HSE06's by our DFT code.", "Only the nearest neighbours are listed, so longer bonds may be left out.", "The remaining notes are on the crystal's structure and ground state.", "A real form can lie above another if it is made at high pressure or temperature. DFT can also misrank two forms, as r²SCAN puts rutile above anatase, and hcp Co above bcc.", "The gap of a halide in r²SCAN is typically 25 to 35% too narrow, by our tests."], "caution": "Some of these results are doubtful; see the notes after them.", "values": {"host_band_gap_eV": 10.02, "stable_charges": null, "transition_levels": [{"charges": "+1/0", "above_valence_band_eV": 8.11, "below_conduction_band_eV": 1.91}, {"charges": "0/-2", "above_valence_band_eV": null, "below_conduction_band_eV": null}, {"charges": "-2/-3", "above_valence_band_eV": 8.94, "below_conduction_band_eV": 1.08}]}, "structure": {"cell": {"a": 6.765, "c": 6.95}, "sites": [["Y", "6f", 0.3458, 0, 0.25], ["F", "2a", 0, 0, 0.25], ["F", "4d", "1/3", "2/3", 0.1822], ["F", "12g", 0.0675, 0.3742, 0.9211]], "relaxed_in": "r²SCAN", "starting_structure": "a calculated one from the Materials Project"}, "ground_state": {"method": "r²SCAN", "program": "our DFT code", "energy_above_hull_meV_per_atom": 27, "magnetic_order": "none"}, "notes_on_the_results": {"notes": ["At a charge of −1 it was run only without spin, between two states that have spin. So a lower state there may have been missed, and the level that skips it isn't settled.", "As the Fermi level rises through the gap, the defect's charge seems to go from +1 to 0, then −2, then −3. (+1/0) lies 8.11 eV above the valence-band top and 1.91 eV below the conduction-band bottom. (0/−2) isn't settled, and came out 8.67 eV above the valence-band top and 1.35 eV below the conduction-band bottom. It takes more than one electron at once (negative U), and there the charge −1 lies 0.11 eV higher. (−2/−3) lies 8.94 eV above the valence-band top and 1.08 eV below the conduction-band bottom.", "Counting from the valence-band top, the study from r²SCAN's energies, in the same gap, has (+1/0) at 8.13 eV; (0/−2) at 8.58 eV; (−2/−3) at 8.90 eV.", "At a charge of +1, it has 9 F at 2.11 to 2.20 Å, where Y had 9 F at 2.26 to 2.47 Å. At a charge of 0, with one unpaired electron and 95% of the atoms' spin on one Hf, it has 9 F at 2.16 to 2.62 Å, where Y had 9 F at 2.26 to 2.47 Å (of which 1 F is now 3.09 Å away). At a charge of −2, with one unpaired electron and 83% of the atoms' spin on one Hf, it has 6 F at 2.02 to 2.35 Å, where Y had 9 F at 2.26 to 2.47 Å (of which 4 F are now 3.06 to 4.03 Å away), and lies 0.8 Å off the site, and 2 F atoms have moved 1.6 to 2.0 Å off their sites. At a charge of −3, it has 6 F at 2.04 to 2.47 Å, where Y had 9 F at 2.26 to 2.47 Å (of which 4 F are now 3.16 to 3.97 Å away), and lies 0.9 Å off the site, and one F atom has moved 2.1 Å off its site.", "At a charge of +1, −1 and −3 at least one starting structure didn't settle, or rearranged the whole cell, and is left out. Where Hf has a partly filled d or f shell, its levels are less sure, since its structures and spins come from semilocal functionals, and a hybrid too can misplace such a shell.", "In r²SCAN another spin lay about as low at a charge of −3. The hybrid may not have been run with that spin, so such a charge may be more stable than it seems here.", "In the study in r²SCAN, the last electron at a charge of −3 is bound hardly more deeply, if at all, than one that traps itself in the perfect crystal, which gains 1.18 eV with its self-interaction avoided. So it may belong or pass to the host, and that charge may not be stable. HSE06 often makes so wide a gap too narrow, by a few tenths of an eV or, in the widest, by over 2 eV, so levels may lie further from one edge or both than is given, and one just inside the true gap may be missed.", "The remaining notes are on the crystal's structure and ground state.", "The crystal lies 27 meV per atom above another structure of this formula, a measured one (COD 4124705) in space group Pnma."]}, "run_times": {"this_property": ["Our DFT code, r²SCAN single point (24 atoms, 48 k-points): 8 s on 4 vCPUs (Intel Xeon 6975P-C).", "Our DFT code, HSE06 single point (24 atoms, 18 k-points): 24 s on 16 vCPUs (AMD EPYC).", "Our DFT code, r²SCAN single point with band energies (24 atoms, 5×5×5 k-mesh, bands at 4 k-points): 8 s on 4 vCPUs (AMD EPYC 9R45).", "Our DFT code, r²SCAN DFPT Γ-point phonons, permittivity and Born charges with their ground state (24 atoms, 48 k-points, further k-points of its own for the field's response): 49 s on 16 vCPUs (AMD EPYC).", "pydefect, finite-size charge corrections, 29 runs: 2 to 3 s each on 4 vCPUs, summing to 67 s.", "Its runs, timed or not, include those on the perfect crystal, and the semilocal search for the defect's structures."]}}